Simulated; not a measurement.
{"formula": "NiRe2O8", "space_group": "C2/m", "property": "surface energy and band edges", "of": {"face": "(1 1 0)", "termination": "half a plane of O, with half a plane of O at 1.38 Å and Re at 1.55 Å beneath it as cut"}, "method": {"name": "r²SCAN+U+rVV10 (U = 2.4 eV on Ni) on a slab, with HSE06 for the band edges that are marked so", "program": "dft", "known_error": "Magnets with a gap are untested, and on ten faces of other crystals ionisation energies were on average 0.8 eV too low in r²SCAN and 0.4 eV off in HSE06, and up to 1.7 and 1.1 too low. No slab in those tests had a U."}, "notes": ["The slab was started in the crystal's magnetic order, and no other was tried at the face.", "The band edges are the crystal's own, and leave out the face's states in the gap.", "Layers, chains or molecules can stay where the learned potential left them, with forces under the limit, so the outer atoms' moves are unsure.", "The moments are sizes, for each element's outermost atoms, however deep those lie. Each is within a sphere whose radius is about 0.4 of its atom's shortest bond, so a change in that bond at the face changes the value by that alone.", "The cut isn't flat, but goes round some atoms.", "The cut breaks 6.3 Ni–O (2.02 Å) bonds per nm², for the two new faces together.", "With a U, the d or f electrons at a face may have several states, and no other was sought.", "The slab is bare and stoichiometric. A learned potential (PET-OMat) chose its cut and starting positions, from which r²SCAN+U+rVV10 relaxed it, with its middle held. A reconstruction may have been missed.", "The values leave out spin–orbit coupling.", "The remaining notes are on the crystal's structure and ground state.", "In our tests on oxides of divalent Mn or Ni, the gap in r²SCAN with a U was mostly too narrow, by up to 1.8 eV.", "r²SCAN+U+rVV10 can choose the wrong magnetic order, or give one to a crystal that really has none."], "caution": "The crystal's structure or ground state is in some doubt; see the notes after the results.", "structure": {"cell": {"a": 9.624, "b": 5.747, "c": 5.658, "beta": 91.65}, "sites": [["Ni", "2a", 0, 0, 0], ["Re", "4i", 0.3277, 0, 0.294], ["O", "4i", 0.1483, 0, 0.2579], ["O", "4i", 0.3623, 0, 0.5924], ["O", "8j", 0.1069, 0.2506, 0.8335]], "relaxed_in": "r²SCAN+U+rVV10 (U = 2.4 eV on Ni)", "starting_structure": "a calculated one from the Materials Project", "slab": {"atoms": 132, "thickness_A": 29.6, "surface_cell": {"a": 5.6, "b": 11.32, "gamma": 88.6}}}, "values": {"surface_energy_J_per_m2": 0.52, "ionisation_energy_eV": 9.08, "electron_affinity_eV": 5.3, "ionisation_energy_hse06_eV": 9.68, "electron_affinity_hse06_eV": 4.99, "gap_at_face_eV": 3.66, "empty_surface_states_below_conduction_bottom_eV": 0.12, "tensile_surface_stress_averaged_over_directions_N_per_m": 0.0, "outer_atoms_move_out_from_slab_middle_A": {"O": 0.12}, "moment_within_spheres_of_topmost_atoms_μB": {"Ni": 1.69}, "their_moment_within_spheres_in_the_crystal_μB": {"Ni": 1.72}}, "ground_state": {"method": "r²SCAN+U+rVV10", "program": "dft", "energy_above_hull_meV_per_atom": 0, "magnetic_order": "ferromagnetic", "kind_of_order_is_decided_in_this_method": false}, "notes_on_the_results": {"notes": ["The remaining notes are on the crystal's structure and ground state.", "The crystal's relaxation began in space group P-3 with 11 atoms in the primitive cell, and didn't keep that symmetry.", "The magnetic order is undecided, since an order that lay near or below parallel spins in rougher runs has no final run on this structure."]}, "run_times": {"this_property": ["The learned potential PET-OMat, first guess at the structure, which DFT may not use (44 atoms): 15 s on 4 vCPUs (AMD EPYC).", "The learned potential PET-OMat, screening and relaxations of candidate slabs, 5 runs: from 11 s (at most 96 atoms) to 14 min (at most 200 atoms, 1 face) on 16 vCPUs, summing to 32 min.", "r²SCAN+U+rVV10 relaxation in a fixed cell, 5 runs (spin-polarised, cell with vacuum): from 2.1 min (88 atoms, 3 k-points, 7 steps) to 4.5 min (132 atoms, 4 k-points, 6 steps) on 16 vCPUs (AMD EPYC), summing to 16 min.", "r²SCAN+U+rVV10 relaxation in a fixed cell (220 atoms, 4 k-points, spin-polarised, cell with vacuum, 6 steps): 4.4 min on 32 vCPUs (AMD EPYC).", "r²SCAN+U+rVV10 single point, 11 runs (spin-polarised): from 23 s (44 atoms, 28 k-points) to 3.9 min (220 atoms, 4 k-points, cell with vacuum) on 16 vCPUs (AMD EPYC), summing to 16 min.", "r²SCAN+U+rVV10 single point (44 atoms, 40 k-points, spin-polarised): 27 s on 16 vCPUs (AMD EPYC).", "r²SCAN+U+rVV10 single point with band energies, 3 runs (spin-polarised, cell with vacuum): from 5.5 min (132 atoms, 8 k-points, bands at 14 k-points) to 13 min (220 atoms, 4 k-points, bands at 14 k-points) on 16 vCPUs, summing to 25 min.", "r²SCAN+U+rVV10 single point with band energies, 2 runs (11 atoms, 48 k-points, bands at 1 k-point, spin-polarised): 11 to 13 s each on 4 vCPUs (AMD EPYC).", "HSE06 single point with band energies (11 atoms, 48 k-points, bands at 6 k-points, spin-polarised): 37 s on 16 vCPUs (AMD EPYC).", "HSE06 single point, 3 runs (spin-polarised, cell with vacuum): from 8.1 min (88 atoms, 3 k-points) to 11 min (132 atoms, 2 k-points) on 16 vCPUs (AMD EPYC), summing to 29 min.", "Together these used 34 vCPU-hours.", "These runs were for 3 cuts of its faces together."]}}